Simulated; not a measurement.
{"formula": "Ba2FeScO5", "space_group": "P2_1/m", "property": "infrared spectrum", "method": {"name": "r²SCAN+U (U = 2.5 eV on Fe), from the harmonic vibrations at Γ and the Born charges, with those charges from Berry phases, and with the electronic permittivity in HSE06", "program": "dft", "known_error": "In our tests of r²SCAN on 200 measured infrared and Raman lines of 41 crystals, half of the frequencies were within 1.6% and nine in ten within 7%, soft ones worst, but no intensity was compared with a measurement; none of those tests was on a magnet."}, "notes": ["In our tests HSE06's electronic permittivity was 5% below the measured one in MnO, and 7 to 25% below PBEsol+U's in four oxides.", "By symmetry, the optical modes are 15Ag + 9Bg, seen in Raman spectra alone; and 11Au + 16Bu, seen in infrared spectra alone.", "Only a few kinds of bond are examined in naming a mode's motion, so it may also stretch others.", "The magnetic order has less symmetry than the atoms, and the modes are averaged over its domains, so any splitting that it causes is left out.", "The lines are at their harmonic, transverse frequencies. Stability away from Γ wasn't calculated. Intensities are areas, averaged over directions and for a mole of the formula as it's written. A relative one has the largest as 100, and is null where symmetry forbids the line. Brackets give the direction of the field that is absorbed. Only the main shares of the kinetic energy are given.", "The remaining notes are on the crystal's structure and ground state.", "In our tests on oxides, the gap in r²SCAN with a U missed measured ones by 0.5 eV on average, and was about as often too wide as too narrow.", "r²SCAN+U can choose the wrong magnetic order, or give one to a crystal that really has none."], "caution": "Some of these results are doubtful; see the notes after them.", "structure": {"cell": {"a": 7.171, "b": 5.888, "c": 7.311, "beta": 115.43}, "sites": [["Ba", "2e", 0.1383, 0.25, 0.3659], ["Ba", "2e", 0.6263, 0.25, 0.8837], ["Fe", "2e", 0.6673, 0.25, 0.3403], ["Sc", "2e", 0.1079, 0.25, 0.8786], ["O", "2a", 0, 0, 0], ["O", "2e", 0.384, 0.25, 0.1695], ["O", "2e", 0.791, 0.25, 0.6225], ["O", "4f", 0.2297, 0.004, 0.7445]], "relaxed_in": "r²SCAN+U (U = 2.5 eV on Fe)", "starting_structure": "a guess, made by putting other elements into another crystal's structure, and relaxing or resizing it with learned potentials"}, "values": {"infrared_active_lines": 27, "strongest_line_cm-1": 530, "its_intensity_km_per_mol": 1182, "total_intensity_km_per_mol": 8196, "highest_polar_longitudinal_frequency_cm-1": 737, "lines": [{"frequency_cm-1": 51, "symmetry": "Ag", "relative_intensity": null, "raman_active": true, "kinetic_energy": "Ba 73%, O 22%"}, {"frequency_cm-1": 83, "symmetry": "Ag", "relative_intensity": null, "raman_active": true, "kinetic_energy": "Ba 99%"}, {"frequency_cm-1": 83, "symmetry": "Bu (⊥ b)", "relative_intensity": 5, "raman_active": false, "kinetic_energy": "Ba 92%"}, {"frequency_cm-1": 86, "symmetry": "Au (∥ b)", "relative_intensity": 0, "raman_active": false, "kinetic_energy": "Ba 94%"}, {"frequency_cm-1": 86, "symmetry": "Bg", "relative_intensity": null, "raman_active": true, "kinetic_energy": "Ba 97%"}, {"frequency_cm-1": 87, "symmetry": "Bg", "relative_intensity": null, "raman_active": true, "kinetic_energy": "Ba 96%"}, {"frequency_cm-1": 100, "symmetry": "Ag", "relative_intensity": null, "raman_active": true, "kinetic_energy": "Ba 91%"}, {"frequency_cm-1": 114, "symmetry": "Au (∥ b)", "relative_intensity": 7, "raman_active": false, "kinetic_energy": "O 90%"}, {"frequency_cm-1": 116, "symmetry": "Ag", "relative_intensity": null, "raman_active": true, "kinetic_energy": "Ba 92%"}, {"frequency_cm-1": 120, "symmetry": "Au (∥ b)", "relative_intensity": 34, "raman_active": false, "kinetic_energy": "O 47%, Ba 32%, Fe 19%"}, {"frequency_cm-1": 120, "symmetry": "Bu (⊥ b)", "relative_intensity": 5, "raman_active": false, "kinetic_energy": "Ba 94%"}, {"frequency_cm-1": 138, "symmetry": "Bg", "relative_intensity": null, "raman_active": true, "kinetic_energy": "O 71%, Fe 24%"}, {"frequency_cm-1": 142, "symmetry": "Bu (⊥ b)", "relative_intensity": 21, "raman_active": false, "kinetic_energy": "Ba 41%, O 29%, Fe 17%"}, {"frequency_cm-1": 144, "symmetry": "Bg", "relative_intensity": null, "raman_active": true, "kinetic_energy": "O 99%"}, {"frequency_cm-1": 148, "symmetry": "Bu (⊥ b)", "relative_intensity": 32, "raman_active": false, "kinetic_energy": "Ba 40%, O 33%"}, {"frequency_cm-1": 149, "symmetry": "Ag", "relative_intensity": null, "raman_active": true, "kinetic_energy": "O 76%, Ba 22%"}, {"frequency_cm-1": 152, "symmetry": "Au (∥ b)", "relative_intensity": 0, "raman_active": false, "kinetic_energy": "O 96%"}, {"frequency_cm-1": 187, "symmetry": "Ag", "relative_intensity": null, "raman_active": true, "kinetic_energy": "Fe 55%, Sc 24%, O 20%"}, {"frequency_cm-1": 192, "symmetry": "Bg", "relative_intensity": null, "raman_active": true, "kinetic_energy": "O 77%, Fe 19%"}, {"frequency_cm-1": 195, "symmetry": "Au (∥ b)", "relative_intensity": 1, "raman_active": false, "kinetic_energy": "O 96%"}, {"frequency_cm-1": 206, "symmetry": "Ag", "relative_intensity": null, "raman_active": true, "kinetic_energy": "Sc 49%, O 25%, Fe 22%"}, {"frequency_cm-1": 214, "symmetry": "Bu (⊥ b)", "relative_intensity": 35, "raman_active": false, "kinetic_energy": "O 58%, Sc 37%"}, {"frequency_cm-1": 215, "symmetry": "Ag", "relative_intensity": null, "raman_active": true, "kinetic_energy": "Fe 43%, O 31%, Sc 18%"}, {"frequency_cm-1": 243, "symmetry": "Au (∥ b)", "relative_intensity": 0, "raman_active": false, "kinetic_energy": "O 100%"}, {"frequency_cm-1": 243, "symmetry": "Bu (⊥ b)", "relative_intensity": 5, "raman_active": false, "kinetic_energy": "O 79%"}, {"frequency_cm-1": 257, "symmetry": "Bu (⊥ b)", "relative_intensity": 22, "raman_active": false, "kinetic_energy": "O 82%, Sc 15%"}, {"frequency_cm-1": 270, "symmetry": "Bu (⊥ b)", "relative_intensity": 9, "raman_active": false, "kinetic_energy": "O 45%, Fe 39%"}, {"frequency_cm-1": 271, "symmetry": "Ag", "relative_intensity": null, "raman_active": true, "kinetic_energy": "O 84%"}, {"frequency_cm-1": 278, "symmetry": "Bg", "relative_intensity": null, "raman_active": true, "kinetic_energy": "O 52%, Fe 33%"}, {"frequency_cm-1": 284, "symmetry": "Au (∥ b)", "relative_intensity": 27, "raman_active": false, "kinetic_energy": "Sc 66%, Fe 19%"}, {"frequency_cm-1": 286, "symmetry": "Au (∥ b)", "relative_intensity": 61, "raman_active": false, "kinetic_energy": "O 55%, Fe 34%"}, {"frequency_cm-1": 290, "symmetry": "Bu (⊥ b)", "relative_intensity": 0, "raman_active": false, "kinetic_energy": "O 59%, Fe 24%"}, {"frequency_cm-1": 293, "symmetry": "Bg", "relative_intensity": null, "raman_active": true, "kinetic_energy": "O 99%"}, {"frequency_cm-1": 310, "symmetry": "Bu (⊥ b)", "relative_intensity": 80, "raman_active": false, "kinetic_energy": "Sc 49%, O 44%"}, {"frequency_cm-1": 312, "symmetry": "Ag", "relative_intensity": null, "raman_active": true, "kinetic_energy": "O 81%, Fe 17%"}, {"frequency_cm-1": 325, "symmetry": "Bu (⊥ b)", "relative_intensity": 65, "raman_active": false, "kinetic_energy": "O 76%, Fe 20%"}, {"frequency_cm-1": 329, "symmetry": "Au (∥ b)", "relative_intensity": 0, "raman_active": false, "kinetic_energy": "O 99%"}, {"frequency_cm-1": 368, "symmetry": "Ag", "relative_intensity": null, "raman_active": true, "kinetic_energy": "Sc 77%, O 18%"}, {"frequency_cm-1": 379, "symmetry": "Bg", "relative_intensity": null, "raman_active": true, "kinetic_energy": "Sc 76%, O 15%"}, {"frequency_cm-1": 389, "symmetry": "Ag", "relative_intensity": null, "raman_active": true, "kinetic_energy": "O 82%"}, {"frequency_cm-1": 404, "symmetry": "Bu (⊥ b)", "relative_intensity": 0, "raman_active": false, "kinetic_energy": "O 98%"}, {"frequency_cm-1": 514, "symmetry": "Au (∥ b)", "relative_intensity": 56, "raman_active": false, "kinetic_energy": "O 95%"}, {"frequency_cm-1": 530, "symmetry": "Bu (⊥ b)", "relative_intensity": 100, "raman_active": false, "kinetic_energy": "O 88%", "motion": "stretches Fe–O"}, {"frequency_cm-1": 569, "symmetry": "Bg", "relative_intensity": null, "raman_active": true, "kinetic_energy": "O 84%, Fe 16%", "motion": "stretches Fe–O"}, {"frequency_cm-1": 571, "symmetry": "Au (∥ b)", "relative_intensity": 54, "raman_active": false, "kinetic_energy": "O 85%", "motion": "stretches Fe–O"}, {"frequency_cm-1": 582, "symmetry": "Ag", "relative_intensity": null, "raman_active": true, "kinetic_energy": "O 84%, Fe 16%", "motion": "stretches Fe–O"}, {"frequency_cm-1": 604, "symmetry": "Ag", "relative_intensity": null, "raman_active": true, "kinetic_energy": "O 76%, Fe 24%", "motion": "stretches Fe–O"}, {"frequency_cm-1": 622, "symmetry": "Bu (⊥ b)", "relative_intensity": 68, "raman_active": false, "kinetic_energy": "O 77%, Fe 22%", "motion": "stretches Fe–O"}, {"frequency_cm-1": 692, "symmetry": "Bu (⊥ b)", "relative_intensity": 4, "raman_active": false, "kinetic_energy": "O 98%", "motion": "stretches Fe–O"}, {"frequency_cm-1": 718, "symmetry": "Ag", "relative_intensity": null, "raman_active": true, "kinetic_energy": "O 98%", "motion": "stretches Fe–O"}, {"frequency_cm-1": 734, "symmetry": "Bu (⊥ b)", "relative_intensity": 1, "raman_active": false, "kinetic_energy": "O 95%", "motion": "stretches Fe–O"}]}, "ground_state": {"method": "r²SCAN+U", "program": "dft", "energy_above_hull_meV_per_atom": 0, "magnetic_order": "antiferromagnetic"}, "notes_on_the_results": {"notes": ["The second strongest line, at 310 cm⁻¹, is 80% as strong as the strongest, so a small error could make them change places.", "The Born charges, as means over directions and each element's atoms, are 2.70 for Ba, 2.64 for Fe, 4.38 for Sc and −2.48 for O. A line's dipole needn't follow from the mean Born charges, since their principal values run from 2.27 to 3.25 for Fe and from −4.05 to −1.74 for O."]}, "run_times": {"this_property": ["r²SCAN+U finite-difference Γ-point phonons with their ground state (36 atoms, 30 k-points, spin-polarised): 12 min on 16 vCPUs (AMD EPYC).", "r²SCAN+U single point with Berry-phase polarisation, 55 runs (36 atoms, 4×4×4 k-mesh, spin-polarised): 43 s to 3.0 min each on 16 vCPUs, summing to 98 min.", "HSE06 single point (36 atoms, 12 k-points, spin-polarised): 86 s on 16 vCPUs (Intel Xeon).", "HSE06 DFPT permittivity and Born charges with their ground state (36 atoms, 12 k-points, further k-points of its own for the field's response, spin-polarised): 31 min on 32 vCPUs (Intel Xeon).", "Together these used 46 vCPU-hours."]}}